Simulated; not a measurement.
{"formula": "Ba4IrGa3", "space_group": "Pmm2", "property": "plasma frequency and Fermi velocity", "method": {"name": "r²SCAN", "program": "The DFT code and BoltzTraP2 26.3.1", "known_error": "In our tests on 28 metals, its plasma frequencies missed the measured ones by 13% in the median and were mostly too high, most of all in the magnets Fe and FeSn, at 1.7 and 2.6 times the measured."}, "notes": ["BoltzTraP2 interpolated the bands from 946 irreducible k-points. The sums over the Fermi surface are at 300 K, without spin–orbit coupling. The plasma frequency is Drude's, unscreened. All electrons are taken to have one mean free path λ, which isn't calculated. Correlations that make electrons heavier are left out."], "values": {"plasma_frequency_eV": 2.02, "rms_fermi_velocity_1e5_m_per_s": 2.54, "resistivity_times_mean_free_path_1e-16_ohm_m2": 34.3, "lowest_plasma_frequency_eV": 1.32, "highest_plasma_frequency_eV": 2.57, "resistivity_times_mean_free_path_along_best_axis_1e-16_ohm_m2": 24.8, "resistivity_times_mean_free_path_along_worst_axis_1e-16_ohm_m2": 61.5}, "structure": {"cell": {"a": 4.502, "b": 5.022, "c": 11.832}, "sites": [["Ba", "1a", 0, 0, 0], ["Ba", "1b", 0, 0.5, 0.4719], ["Ba", "1c", 0.5, 0, 0.7011], ["Ba", "1d", 0.5, 0.5, 0.1967], ["Ir", "1a", 0, 0, 0.2979], ["Ga", "1b", 0, 0.5, 0.7929], ["Ga", "1c", 0.5, 0, 0.3851], ["Ga", "1d", 0.5, 0.5, 0.9005]], "relaxed_in": "r²SCAN", "starting_structure": "a calculated one from the Alexandria database"}, "ground_state": {"method": "r²SCAN", "program": "dft", "energy_above_hull_meV_per_atom": 48, "magnetic_order": "none"}, "notes_on_the_results": {"notes": ["The plasma frequency is 2.57 eV along a, 1.97 along b and 1.32 along c, with a root mean square of 2.02. On their own k-mesh, these sums have 0.81 states per eV and atom at the Fermi level.", "The resistivity times λ is 24.8 × 10⁻¹⁶ Ω m² along a, 32.5 along b and 61.5 along c, with a harmonic mean of 34.3."]}, "run_times": {"this_property": ["r²SCAN single point with band energies (8 atoms, 168 k-points, bands at 64 k-points): 30 s on 4 vCPUs (Intel Xeon).", "r²SCAN single point with band energies, 6 runs (8 atoms, 168 k-points): from 14 s (bands at 320 k-points) to 45 s (bands at 368 k-points) on 16 vCPUs, summing to 2.5 min.", "BoltzTraP2, band interpolation and Boltzmann transport, 4 runs (8 atoms, 5 bands): from 3 s (64 irreducible k-points) to 7 s (946 irreducible k-points) on 4 vCPUs (AMD EPYC), summing to 18 s.", "Together these used 43 vCPU-minutes."]}}